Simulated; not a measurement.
{"formula": "Cr2SiO4", "space_group": "Fddd", "property": "the elastic constants, and the bulk, shear and Young's moduli", "method": {"name": "small strains, starting from the crystal as relaxed in r²SCAN+rVV10", "program": "our DFT code", "run_in": "r²SCAN+rVV10", "as_run": ["Our DFT code strained the relaxed crystal, in r²SCAN+rVV10."], "by_quantity": ["bulk modulus: r²SCAN+rVV10, Hill's mean"], "in_general": "The cell is strained slightly along each independent direction, its atoms are relaxed, and the elastic constants are read from the stresses, in the ground state's own method and magnetic order. The moduli are Hill's means for a dense polycrystal at 0 K. They say how a perfect crystal gives at first, and nothing of when it yields or breaks. Our DFT code, VASP or ABINIT gives the forces and stresses, and our own scripts fit the constants to them. Outside our DFT code they also relax the atoms, and they correct VASP's stress for its cutoff."}, "notes": ["Our DFT code strained the relaxed crystal, in r²SCAN+rVV10."], "caution": "Some of these results are doubtful; see the notes after them.", "values": {"bulk_modulus_in_GPa": 128, "shear_modulus_in_GPa": 71, "Young's_modulus_in_GPa": 180}, "structure": {"origin_choice": 2, "cell": {"a": 5.677, "b": 9.515, "c": 11.102}, "sites": [["Cr", "16f", 0.125, 0.4878, 0.125], ["Si", "8a", 0.125, 0.125, 0.125], ["O", "32h", 0.0437, 0.2685, 0.4509]], "relaxed_in": "r²SCAN+rVV10", "starting_structure": "a measured one from the Crystallography Open Database"}, "notes_on_the_results": {"notes": ["Elastic constants in GPa (atoms relaxed under strains of about 1%, x along a and y in the plane of a and b): C₁₁ = 321, C₁₂ = 55.9, C₁₃ = 153, C₂₂ = 117, C₂₃ = 52.3, C₃₃ = 416, C₄₄ = 38.7, C₅₅ = 95.9, C₆₆ = 61.7.", "A polycrystal, by Hill's mean: bulk modulus 128 GPa, shear modulus 71.1 GPa, Young's modulus 180 GPa, Poisson's ratio 0.27. The crystal is so anisotropic that the mean is only a rough guide, since Reuss's and Voigt's bounds put the bulk modulus between 102 and 153 GPa."]}, "run_times": {"this_calculation": ["Our DFT code, r²SCAN+rVV10 relaxation in a fixed cell for the elastic constants, 7 runs (14 atoms, 135 k-points, spin-polarised): from 17 s to 24 s (both of those: 5 steps) on 16 vCPUs, summing to 2.3 min."]}}